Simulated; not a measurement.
{"formula": "La6AuZn5", "space_group": "Immm", "property": "plasma frequency and Fermi velocity", "method": {"name": "r²SCAN", "program": "The DFT code and BoltzTraP2 26.3.1", "known_error": "In our tests on 28 metals, its plasma frequencies missed the measured ones by 13% in the median and were mostly too high, most of all in the magnets Fe and FeSn, at 1.7 and 2.6 times the measured."}, "notes": ["BoltzTraP2 interpolated the bands from 5503 irreducible k-points. The sums over the Fermi surface are at 300 K, without spin–orbit coupling. The plasma frequency is Drude's, unscreened. All electrons are taken to have one mean free path λ, which isn't calculated. Correlations that make electrons heavier are left out."], "structure": {"cell": {"a": 5.312, "b": 7.518, "c": 15.964}, "sites": [["La", "4g", 0, 0.2492, 0], ["La", "8l", 0, 0.2516, 0.3344], ["Au", "2b", 0, 0.5, 0.5], ["Zn", "2c", 0.5, 0.5, 0], ["Zn", "4i", 0, 0, 0.1759], ["Zn", "4j", 0.5, 0, 0.3312]], "relaxed_in": "r²SCAN", "starting_structure": "a calculated one from the Alexandria database"}, "values": {"plasma_frequency_eV": 3.23, "rms_fermi_velocity_1e5_m_per_s": 3.25, "resistivity_times_mean_free_path_1e-16_ohm_m2": 18.2, "lowest_plasma_frequency_eV": 2.84, "highest_plasma_frequency_eV": 3.49, "resistivity_times_mean_free_path_along_best_axis_1e-16_ohm_m2": 16.1, "resistivity_times_mean_free_path_along_worst_axis_1e-16_ohm_m2": 21.2}, "ground_state": {"method": "r²SCAN", "program": "dft", "energy_above_hull_meV_per_atom": 12, "magnetic_order": "none"}, "notes_on_the_results": {"notes": ["The plasma frequency is 3.49 eV along a, 3.33 along c and 2.84 along b, with a root mean square of 3.23. On their own k-mesh, these sums have 1.01 states per eV and atom at the Fermi level.", "The resistivity times λ is 16.1 × 10⁻¹⁶ Ω m² along a, 18.1 along c and 21.2 along b, with a harmonic mean of 18.2."]}, "run_times": {"this_property": ["r²SCAN single point with band energies, 15 runs (12 atoms, 144 k-points): from 14 s (bands at 48 k-points) to 93 s (bands at 1,376 k-points) on 16 vCPUs (AMD EPYC), summing to 14 min.", "BoltzTraP2, band interpolation and Boltzmann transport, 5 runs (12 atoms, 9 bands): from 3 s (48 irreducible k-points) to 28 s (2,002 irreducible k-points) on 4 vCPUs (AMD EPYC), summing to 46 s.", "BoltzTraP2, band interpolation and Boltzmann transport (12 atoms, 9 bands, 5,503 irreducible k-points): 2.8 min on 32 vCPUs (AMD EPYC).", "Together these used 5.2 vCPU-hours."]}}